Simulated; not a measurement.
{"property": "segregation of a dopant, solute or vacancy to a planar fault", "host": "Au", "host_structure": "fcc", "fault": "coherent twin boundary on (1 1 1)", "guest": "Zr on a site of Au", "series": ["Guests on sites of Au at the coherent twin boundary on (1 1 1) in fcc Au"], "definition": "A segregation energy is that of the cell with the guest at a site, less that with it at the reference, 7.2 Å from the fault's middle. A negative one means that the fault binds the guest.", "method": "r²SCAN in VASP 6.6.1, with plane waves and PAW, in a fixed periodic cell of 168 sites, in which the faults lie 17 Å apart and the guest 10.1 Å from its images. The learned potential PET-MAD, which knows no charge, relaxed 12 starts, with the guest or its neighbours pushed off each site. r²SCAN relaxed every atom, from each ideal site, with no shake to break a start's symmetry. It took the PAW files Au and Zr_sv, and our own optimiser moved the atoms. Any Bader charges are critic2's, on VASP's grid, and any moments are within the PAW spheres. The plane waves had a cutoff of 350 eV, with Gaussian smearing of 0.2 eV, and energies are taken to zero width. It was relaxed on 4×4×1 k-points, and its energy is on 6×6×2. Each final structure was run with and without spin, on the coarser mesh, and the lower state kept. PBEsol and RPBE repeated the main sites as single points on r²SCAN's structures, at 350 and 350 eV. The structures were scaled by 0.989 for PBEsol and 1.017 for RPBE, which brings the pure host to that functional's own volume. There is no spin–orbit coupling, and no vibration or temperature. Neighbours are listed out to 3.56 Å, or to 1.22 times the nearest one's distance if that is more. The clean fault's and the perfect crystal's values are from smaller cells, with their own meshes and cutoffs.", "known_errors": "No segregation energy has been checked directly. The changes that they imply in an intrinsic fault's energy missed their check against four measured alloys of Cu and Ag, with 5 to 10% of solute: all fell, as measured, but the median error was 75% (8 mJ/m²), and the three of Cu fell too far. Wider or longer cells, or denser k-meshes, moved the energies of ten substitutional solutes in nonmagnetic elemental metals by 0.005 eV (5%) on average, and at most by 0.02. Larger cells weren't tried in compounds. A search with three times the starts and no symmetry changed one of 13 cases drawn at random, none of them an interstitial, by over 0.01 eV. That was Ni in TiN, by 0.06, which can leave its site in several directions. A metal's expansion is an estimate, corrected by the finer mesh's stress and a guessed stiffness, and can differ by 0.05 Å from its relaxed structure's. Any checks and tests that are quoted were made in another program, our DFT code, on like cells. On six nonmagnetic solutes in metals, the two programs' segregation energies differed on average by 0.005 eV (6%) in r²SCAN, and 0.006 (9%) in PBEsol and RPBE.", "segregation_energy_on_the_site_nearest_the_fault's_middle_eV": {"r2SCAN": 0.041, "PBEsol": 0.042, "RPBE": 0.035}, "agreement": "The methods agree on the sign. They span 0.007, or 18% of their mean size.", "lowest_site_near_the_fault": {"height_ang": -2.39, "segregation_energy_eV": {"r2SCAN": -0.007, "PBEsol": -0.001, "RPBE": -0.005}}, "sites": [{"height_ang": 0.0, "segregation_energy_eV": {"r2SCAN": 0.041, "PBEsol": 0.042, "RPBE": 0.035}, "r2SCAN": {"without_the_guest": {"stacking": "hexagonal", "neighbours_ang": "6 Au at 2.918, 6 Au at 2.928"}, "neighbours_ang": "6 Au at 2.906, 6 Au at 2.921", "move_off_the_site_ang": 0.0, "bader_charge_e": 1.9, "segregation_on_the_coarser_mesh_eV": -0.006}}, {"height_ang": -2.39, "segregation_energy_eV": {"r2SCAN": -0.007, "PBEsol": -0.001, "RPBE": -0.005}, "r2SCAN": {"without_the_guest": {"stacking": "cubic", "neighbours_ang": "9 Au at 2.918, 3 Au at 2.928"}, "neighbours_ang": "6 Au at 2.903, 6 Au at 2.915", "move_off_the_site_ang": 0.01, "bader_charge_e": 1.9, "segregation_on_the_coarser_mesh_eV": -0.02}}, {"height_ang": -4.78, "segregation_energy_eV": {"r2SCAN": -0.003}, "r2SCAN": {"without_the_guest": {"stacking": "cubic", "neighbours_ang": "12 Au at 2.918"}, "neighbours_ang": "6 Au at 2.904, 6 Au at 2.913", "move_off_the_site_ang": 0.0, "bader_charge_e": 1.9, "segregation_on_the_coarser_mesh_eV": -0.006}}, {"height_ang": -7.16, "role": "the reference", "stands_at_eV": 0.0, "r2SCAN": {"without_the_guest": {"stacking": "cubic", "neighbours_ang": "12 Au at 2.918"}, "neighbours_ang": "6 Au at 2.905, 6 Au at 2.911", "move_off_the_site_ang": 0.0, "bader_charge_e": 1.9}}], "change_in_the_fault's_energy_for_each_percent_of_those_sites_mJ_per_m2": {"about": "It's an estimate for dilute guests spread at random, with no segregation. One part sums the energies on the 3 atomic planes of Au nearest the fault, and is uncertain by about 0.3, from the reference alone. The other is from the clean fault's energies in our DFT code under biaxial strains of ±2%, as each per cent changes the lattice by +0.067%, taken as alike along all axes.", "r2SCAN": 1.1, "its_parts": {"from_the_sites": 0.6, "from_the_lattice": 0.5}}, "relaxation_volume_at_the_reference_from_the_cell's_pressure_r2SCAN_ang3": 3.6, "clean_fault_r2SCAN": {"energy_mJ_per_m2": 14.7, "expansion_along_the_normal_ang": 0.02, "volume_for_each_site_ang3": 17.6}, "perfect_crystal_r2SCAN": {"space_group": "Fm-3m (225)", "unstrained_cell_to_which_the_indices_refer": {"a_ang": 4.127, "b_ang": 4.127, "c_ang": 4.127, "alpha": 90.0, "beta": 90.0, "gamma": 90.0}, "bulk_modulus_at_fixed_shape_and_sites_GPa": 155}, "structures_r2SCAN": {"about": "The atoms are those nearest the guest, in Å from it, with z along the fault's normal.", "cell_ang": [[8.754, -5.054, 0.0], [0.0, 10.108, 0.0], [0.0, 0.0, 33.417]], "at_a_height_of_0.0_ang": ["Zr 0.000 0.000 0.000", "Au 1.454 2.516 0.000", "Au 2.906 0.002 0.000", "Au -1.451 -2.517 0.000", "Au 1.451 -2.517 0.000", "Au -2.906 0.002 0.000", "Au -1.454 2.516 0.000", "Au 1.453 0.839 -2.391", "Au 1.453 0.839 2.391", "Au 0.000 -1.677 -2.391", "Au 0.000 -1.677 2.391", "Au -1.453 0.839 -2.391", "Au -1.453 0.839 2.391", "Au -2.921 -1.686 -2.403", "Au -2.921 -1.686 2.403", "Au 2.921 -1.686 -2.403", "Au 2.921 -1.686 2.403", "Au 0.000 3.372 -2.403", "Au 0.000 3.372 2.403", "Au -4.376 -2.526 0.000", "Au 0.000 5.053 0.000", "Au 4.376 -2.526 0.000", "Au 1.457 -4.219 -2.402", "Au 1.457 -4.219 2.402", "Au -2.925 3.371 -2.402", "Au -2.925 3.371 2.402", "Au -1.459 -0.843 -4.791", "Au -1.459 -0.843 4.791", "Au 1.459 -0.843 -4.791", "Au 1.459 -0.843 4.791"], "at_the_reference": ["Zr 0.000 0.000 0.000", "Au 1.452 2.516 0.000", "Au 2.905 0.000 0.000", "Au -1.453 -2.516 0.000", "Au 1.453 -2.516 0.000", "Au -2.905 0.000 0.000", "Au -1.452 2.516 0.000", "Au 1.456 0.840 -2.376", "Au -1.456 -0.840 2.376", "Au 1.456 -0.840 2.376", "Au 0.000 -1.681 -2.376", "Au 0.000 1.681 2.376", "Au -1.456 0.840 -2.376", "Au 2.926 1.690 2.394", "Au -2.926 -1.689 -2.395", "Au 0.000 -3.379 2.394", "Au 2.926 -1.689 -2.395", "Au -2.926 1.690 2.394", "Au 0.000 3.379 -2.395", "Au 4.377 2.527 0.000", "Au 0.000 -5.054 0.000", "Au -4.377 2.527 0.000", "Au 1.458 0.842 4.770", "Au 0.000 -1.684 4.770", "Au -1.458 0.842 4.770", "Au -1.458 -0.842 -4.771", "Au 1.458 -0.842 -4.771", "Au 2.922 -3.371 2.386", "Au 1.459 -4.216 -2.386", "Au -1.459 4.216 2.386"]}, "run_times": ["r²SCAN relaxation of the perfect crystal, in VASP (1 atoms): 424 s on 16 vCPUs (AMD EPYC).", "r²SCAN relaxation of a fault, with single points of it and of the perfect crystal, in VASP (14 atoms): 2,223 s on 32 vCPUs (AMD EPYC).", "a search of a guest's sites and forms on the learned potential PET-MAD (168 atoms): 40 s on 16 vCPUs (AMD EPYC).", "r²SCAN runs of the wide cell without a guest, in VASP, 2 runs (168 atoms): 4,576 to 20,557 s each on 32 vCPUs (AMD EPYC).", "r²SCAN relaxation and single point of a guest at one site, in VASP, 4 runs (168 atoms): 7,613 to 23,959 s each on 32 vCPUs (AMD EPYC).", "PBEsol search for the perfect crystal's volume, in VASP (1 atoms): 59 s on 16 vCPUs (Intel Xeon).", "PBEsol single points on r²SCAN's structures, in VASP, 3 runs (168 atoms): 6,794 to 8,620 s each on 32 vCPUs (AMD EPYC, Intel Xeon).", "RPBE search for the perfect crystal's volume, in VASP (1 atoms): 77 s on 16 vCPUs (Intel Xeon).", "RPBE single points on r²SCAN's structures, in VASP, 3 runs (168 atoms): 6,282 to 7,565 s each on 32 vCPUs (AMD EPYC)."]}